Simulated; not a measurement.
{"formula": "Ti2Se3", "space_group": "P2_1/m", "property": "orbital make-up of the electronic states", "method": {"name": "r²SCAN, with Löwdin's projections of the states", "program": "our DFT code", "known_error": "In our tests on 61 crystals, our DFT code and VASP agreed within 0.05 eV on a centre and 1 point on a share nine times in ten, but another choice of orbitals often changes a share by 10 to 60% of itself, and typically moves a centre by 0.1 eV, or by 0.3 for an early metal's d and 0.7 for a metal's p."}, "notes": ["Our DFT code projects the states on free atoms' orbitals, made orthogonal by Löwdin's method, and our own script averages over energy, so counts and shares are approximate.", "A shell's centre is the mean energy of the middle 80% of its filled states, over all its element's atoms, and its marks are the means around their 10% and 90% points. Its count includes its share of the bonds, so a formally empty shell has one too.", "Energies are from the Fermi level, and states are counted down to −17 eV. A shell may have gaps between its marks, so its centre is a mean and needn't be a level. Weight in a distant band can pull a mark far out, and the centre too.", "Densities of states are of both spins, and are converged to about 5%, except beside narrow peaks and in dips. Those at the Fermi level are averaged over about 0.1 eV, so beside a steep edge they take in its tail.", "The rest of the states lies in shells that aren't named, such as most elements' outer s, or in no orbital, as between the atoms. Most metals' empty p shells aren't projected on, so their neighbours' counts and shares take in part of that weight.", "These states are calculated without spin–orbit coupling, which would split Se 4p.", "The remaining notes are on the crystal's structure and ground state.", "Without a U, r²SCAN can turn an insulating sulfide or selenide with moments into a metal, as r²SCAN did GaV₄S₈ in our tests, though most such metals had no gap in HSE06 either.", "r²SCAN can give a metal moments that are too large, or that the real one lacks, and can choose the wrong order."], "structure": {"cell": {"a": 6.478, "b": 3.613, "c": 9.156, "beta": 103.5}, "sites": [["Ti", "2e", 0.1261, 0.25, 0.1476], ["Ti", "2e", 0.2902, 0.25, 0.5029], ["Se", "2e", 0.523, 0.25, 0.3177], ["Se", "2e", 0.7478, 0.25, 0.0023], ["Se", "2e", 0.966, 0.25, 0.6577]], "relaxed_in": "r²SCAN", "starting_structure": "a calculated one from the Open Quantum Materials Database"}, "values": {"filled_shells": {"Ti 3d": {"electrons_per_atom": 2.8, "centre_eV": -2.51, "lower_mark_eV": -6.7, "upper_mark_eV": -0.2}, "Se 4p": {"electrons_per_atom": 4.6, "centre_eV": -3.62, "lower_mark_eV": -5.4, "upper_mark_eV": -2.1}}, "states_at_the_fermi_level_per_eV_per_atom": 0.4, "mean_states_per_eV_per_atom_in_ranges_from_the_fermi_level": {"−1.5 to 0 eV": 0.31, "−0.3 to 0 eV": 0.59, "0 to 0.3 eV": 0.34, "0 to 1.5 eV": 0.89}, "shares_at_the_fermi_level_percent": {"Ti 3d": 86, "Se 4p": 11, "the rest": 3}, "states_at_the_fermi_level_per_eV_per_atom_of_its_element": {"Ti 3d": 0.85, "Se 4p": 0.075}}, "ground_state": {"method": "r²SCAN", "program": "our DFT code", "energy_above_hull_meV_per_atom": 0, "magnetic_order": "antiferromagnetic"}, "notes_on_the_results": {"notes": ["Within 1.5 eV of the Fermi level the density of states, per eV and atom and averaged over about 0.1 eV, is highest (1.51) at +1.00 eV. Within 1.5 eV of the Fermi level it is lowest (0.017) at −0.95 eV."]}, "run_times": {"this_property": ["Our DFT code, r²SCAN single point with density of states (20 atoms, 120 k-points, 756-point k-mesh for the density of states, spin-polarised): 4.4 min on 16 vCPUs (AMD EPYC)."]}}